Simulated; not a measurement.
{"formula": "Y2Pd3Ag4", "space_group": "C2/m", "property": "plasma frequency and Fermi velocity", "method": {"name": "r²SCAN", "program": "The DFT code and BoltzTraP2 26.3.1", "known_error": "In our tests on 28 metals, its plasma frequencies missed the measured ones by 13% in the median and were mostly too high, most of all in the magnets Fe and FeSn, at 1.7 and 2.6 times the measured."}, "notes": ["BoltzTraP2 interpolated the bands from 2886 irreducible k-points. The sums over the Fermi surface are at 300 K, without spin–orbit coupling. The plasma frequency is Drude's, unscreened. All electrons are taken to have one mean free path λ, which isn't calculated. Correlations that make electrons heavier are left out."], "structure": {"cell": {"a": 9.837, "b": 4.191, "c": 8.85, "beta": 114.38}, "sites": [["Y", "4i", 0.3294, 0, 0.7651], ["Pd", "2a", 0, 0, 0], ["Pd", "4i", 0.3418, 0, 0.4448], ["Ag", "4i", 0.0036, 0, 0.3392], ["Ag", "4i", 0.3325, 0, 0.1105]], "relaxed_in": "r²SCAN", "starting_structure": "a calculated one from the Alexandria database"}, "values": {"plasma_frequency_eV": 4.35, "rms_fermi_velocity_1e5_m_per_s": 5.77, "resistivity_times_mean_free_path_1e-16_ohm_m2": 15.9, "lowest_plasma_frequency_eV": 4.05, "highest_plasma_frequency_eV": 4.54, "resistivity_times_mean_free_path_along_best_axis_1e-16_ohm_m2": 14.9, "resistivity_times_mean_free_path_along_worst_axis_1e-16_ohm_m2": 17.7}, "ground_state": {"method": "r²SCAN", "program": "dft", "energy_above_hull_meV_per_atom": 66, "magnetic_order": "none"}, "notes_on_the_results": {"notes": ["The plasma frequency is 4.54 eV at 17° from [101], 4.45 along b and 4.05 at 11° from [10−1], with a root mean square of 4.35. On their own k-mesh, these sums have 0.40 states per eV and atom at the Fermi level.", "The resistivity times λ is 14.9 × 10⁻¹⁶ Ω m² at 10° from [101], 15.3 along b and 17.7 at 3° from [10−1], with a harmonic mean of 15.9."]}, "run_times": {"this_property": ["r²SCAN single point with band energies, 9 runs (9 atoms, 288 k-points): from 13 s (bands at 134 k-points) to 24 s (bands at 962 k-points) on 16 vCPUs (AMD EPYC), summing to 2.9 min.", "BoltzTraP2, band interpolation and Boltzmann transport, 4 runs (9 atoms, 4 bands): from 5 s (134 irreducible k-points) to 43 s (2,886 irreducible k-points) on 4 vCPUs (AMD EPYC), summing to 62 s.", "Together these used 50 vCPU-minutes."]}}